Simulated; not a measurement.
{"formula": "Sc2MgAu3", "space_group": "P-3m1", "property": "electric field gradients and quadrupole couplings", "method": {"name": "r²SCAN", "program": "dft", "known_error": "In our tests on 74 crystals, 83 quadrupole couplings of various elements lay typically 10% from the measured ones, and within 25% four times in five, though small ones can be far off."}, "notes": ["Spin–orbit coupling is left out, which can move the gradients at and beside Au. In our tests it moved some heavy elements' by next to nothing, and Bi's in Bi₂Se₃ by over half."], "caution": "Some of these results are doubtful; see the notes after them.", "structure": {"cell": {"a": 4.733, "c": 11.604}, "sites": [["Sc", "1a", 0, 0, 0], ["Sc", "1b", 0, 0, 0.5], ["Sc", "2d", "1/3", "2/3", 0.1753], ["Mg", "2d", "1/3", "2/3", 0.6673], ["Au", "2c", 0, 0, 0.2483], ["Au", "2d", "1/3", "2/3", 0.4218], ["Au", "2d", "1/3", "2/3", 0.9265]], "relaxed_in": "r²SCAN", "starting_structure": "a calculated one from the Alexandria database"}, "values": {"sites": null}, "ground_state": {"method": "r²SCAN", "program": "dft", "energy_above_hull_meV_per_atom": 2, "magnetic_order": "none"}, "notes_on_the_results": {"notes": ["The gradients are for atoms at rest. Vzz is the tensor's principal value of largest size, in 10²¹ V/m², and η its asymmetry. C_Q is the size of eQVzz/h, for ¹⁹⁷Au, which has spin 3/2 and Q = +547 mb (Stone, IAEA, INDC(NDS)-0833, 2021). A site's number counts its element's sites in the structure's order. None is given as a value, since a gradient at Au didn't settle.", "At Au1, Vzz = −1.25 along c (towards a neighbouring Sc) and η = 0, so ¹⁹⁷Au has C_Q = 16.6 MHz and its NQR line at 8.29 MHz. A coarser mesh of k-points changes it by 13%.", "The gradient at Au2 didn't settle, since its Vzz of about +0.10 changes by 0.11 on a coarser mesh of k-points.", "The gradient at Au3 didn't settle, since its Vzz of about +0.45 changes by 0.12 on a coarser mesh of k-points.", "By Löwdin's projections, Au1's d orbitals hold 9.66 electrons, and dxy + dx²−y² − (dxz + dyz)/2 − dz² is +0.01, with z along the axis of Vzz. These counts move charge from anions to cations, so they compare only between sites with like neighbours, and to about 0.03 electron. A positive imbalance makes Vzz more positive, but uneven p orbitals, which aren't counted, often outweigh it.", "Vzz at other sites: Sc1 +0.71, Sc2 +0.85, Sc3 −0.74, Mg +0.02.", "At another element's site that isn't called unsure, a coarser mesh of k-points may change the gradient by up to a quarter, or by 0.04 × 10²¹ V/m² where it is small."]}, "run_times": {"this_property": ["r²SCAN single point with electric field gradients (12 atoms, 1,125 k-points, 800 eV cutoff): 40 s on 16 vCPUs (AMD EPYC).", "r²SCAN single point with electric field gradients (12 atoms, 540 k-points, 800 eV cutoff): 56 s on 4 vCPUs (AMD EPYC).", "r²SCAN single point (12 atoms, 540 k-points): 32 s on 4 vCPUs (AMD EPYC).", "Together these used 17 vCPU-minutes."]}}